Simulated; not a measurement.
{"formula": "Ba2(O2)F6", "space_group": "P-1", "property": "refractive index and optical absorption", "method": {"name": "r²SCAN by independent particles, moved to HSE06's gap, without excitons, local fields, phonons or spin–orbit coupling", "program": "dft", "known_error": "We have no test on magnets, and in our tests on 54 other crystals with direct gaps over 1.2 eV, it missed the refractive index measured below the gap by 3% on average."}, "notes": ["In a magnet one shift for all transitions is crude, and those within an ion's own shell, which colour many such crystals, are missing. Local fields, which are strong in a molecule or a molecular ion, would lower the index most along its bonds, and can halve the birefringence.", "The onsets share the error of HSE06's gap. We have no test on such magnets, and in our tests on 44 magnetic insulators of 3d metals HSE06 missed the measured gap by 0.7 eV on average.", "The remaining notes are on the crystal's structure and ground state.", "Where the moments lie on non-metals, the gap in r²SCAN can be far narrower than a hybrid functional's.", "r²SCAN can choose the wrong magnetic order, or give one to a crystal that really has none."], "values": {"refractive_index_at_long_wavelengths": 1.82, "electronic_permittivity": 3.31, "refractive_index_at_589_nm": 2.37, "refractive_index_at_589_nm_by_polarisation": {"at 21° from a": 1.5, "at 37° from b": 1.7, "at 51° from c": 3.41}, "birefringence_at_long_wavelengths": 0.78, "birefringence_at_589_nm": 1.91, "abbe_number": null, "onset_of_direct_absorption_at_1_per_μm_eV": 2.31, "onset_above_band_gap_eV": 0.0, "onset_of_direct_absorption_at_10_per_μm_eV": 2.32, "direct_absorption_at_589_nm_per_μm": 0, "efficiency_of_an_ideal_solar_cell_0.5_μm_thick_by_direct_absorption_percent": 16.3}, "structure": {"cell": {"a": 4.629, "b": 5.066, "c": 8.08, "alpha": 72.51, "beta": 73.48, "gamma": 89.37}, "sites": [["Ba", "2i", 0.1741, 0.1384, 0.1512], ["O", "2i", 0.4969, 0.5117, 0.5693], ["F", "2i", 0.0119, 0.1971, 0.489], ["F", "2i", 0.2345, 0.6777, 0.0337], ["F", "2i", 0.3559, 0.1521, 0.7829]], "relaxed_in": "r²SCAN", "starting_structure": "a calculated one from the Alexandria database"}, "ground_state": {"method": "r²SCAN", "program": "dft", "energy_above_hull_meV_per_atom": 71, "magnetic_order": "antiferromagnetic"}, "notes_on_the_results": {"notes": ["Every transition is moved up by 0.95 eV, which makes the least direct gap 2.31 eV, as in HSE06. That is also its band gap.", "The transition across r²SCAN's least direct gap is weak: its Kane energy 2|p|²/m is 0.35 eV, as a mean over polarisations. No transition at that point up to 3.0 eV higher has a mean Kane energy of 1 eV. But absorption is strong just above that gap, so the transition across the least direct gap doesn't describe the edge.", "Some polarisation reaches 1 per μm at 2.31 eV, and at 3.31 eV all of them do, a spread of 1.00 eV. The first polarisation lies at 50° from c and the last at 45° from b, 89° apart.", "Up to 9 eV, the mean ε₂, smoothed by 0.1 eV, has peaks of 7.4 at 2.4 eV, 4.0 at 3.3 eV and 2.8 at 4.9 eV.", "The mean index doesn't rise from 656 nm to 486, where it is 2.13 and 0.74, so it has no Abbe number.", "Sunlight (AM1.5G) offers 8.8 mA/cm² above the band gap of 2.31 eV, of which a film 500 nm thick on a mirror, with no reflection at its front, absorbs 8.8. With only the radiative loss of a perfect absorber with that gap, a film's efficiency would be 16.3%.", "The remaining notes are on the crystal's structure and ground state.", "The crystal's relaxation began in space group C2/m with 10 atoms in the primitive cell, and didn't keep that symmetry."]}, "run_times": {"this_property": ["HSE06 single point with band energies (20 atoms, 3×3×3 k-mesh, bands at 7 k-points, spin-polarised): 40 s on 16 vCPUs (AMD EPYC).", "r²SCAN single point with independent-particle optics (20 atoms, 128 k-points, 64-point k-mesh for the optics, 164 bands, k·p interpolation between the k-points, spin-polarised): 80 s on 16 vCPUs (AMD EPYC).", "r²SCAN single point with independent-particle optics (20 atoms, 128 k-points, 1 k-point for the optics, 48 empty bands, spin-polarised): 28 s on 16 vCPUs (AMD EPYC).", "Together these used 39 vCPU-minutes."]}}